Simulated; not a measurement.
{"material": "amorphous Zn₆₅In₂₅Al₁₀ oxide", "nominal_atomic_percent": {"Al": 4.6, "In": 11.49, "O": 54.02, "Zn": 29.89}, "how_its_cells_were_made": "The learned potential PET-MAD-S 1.6 cooled 6 melts of about 100 atoms (starting temperature 2700 to 3400 K) at 60 to 75 K/ps, with its pressure corrected to DFT's, to 45% of their starting temperature, and then to 300 K in a few ps. VASP, in r²SCAN+rVV10 without spin, then relaxed each glass's atoms and volume at 0 K. Springs kept the hot anions from pairing. So fast a quench leaves more disorder than a real glass has, and the composition may really crystallise or unmix.", "cell": "Number 5 of 6. One cell's values scatter about the glass's.", "atoms_in_the_cell": {"Al": 5, "In": 11, "O": 54, "Zn": 30}, "structure": {"method": "A learned potential's quench, last relaxed in r²SCAN+rVV10 by our DFT code.", "cubic_cell_side_angstrom": 10.73, "positions_angstrom": {"Al": [[7.87, 3.89, 0.2], [7.48, 0.91, 0.97], [5.45, 3.34, 5.27], [6.9, 4.45, 7.97], [9.11, 4.26, 6.59]], "In": [[8.74, 6.98, 7.45], [5.14, 3.23, 0.59], [9.1, 1.36, 6.91], [0.16, 5.14, 0.98], [9.03, 9.37, 5.22], [5.29, 6.25, 1.94], [6.72, 9.13, 2.39], [3.13, 3.21, 3.36], [6.27, 10.0, 6.83], [3.87, 3.63, 8.24], [3.8, 8.61, 4.06]], "O": [[5.74, 7.45, 3.63], [10.16, 5.36, 7.45], [7.67, 5.33, 6.41], [7.97, 0.22, 8.35], [8.29, 5.96, 3.89], [8.61, 8.87, 3.26], [0.77, 9.59, 1.64], [6.58, 3.6, 9.63], [9.03, 5.15, 10.7], [1.02, 4.23, 9.9], [1.07, 5.34, 4.8], [4.23, 1.99, 2.1], [2.32, 4.14, 6.98], [7.16, 7.35, 1.24], [0.3, 1.79, 7.76], [4.39, 1.95, 4.93], [0.25, 9.87, 9.27], [2.73, 10.25, 7.3], [7.47, 8.28, 6.28], [9.87, 0.91, 3.2], [9.2, 7.88, 9.27], [3.95, 4.8, 1.27], [9.65, 3.87, 2.49], [2.43, 10.21, 4.31], [3.06, 7.34, 5.64], [10.06, 7.62, 5.73], [6.74, 4.35, 1.52], [9.83, 3.08, 5.54], [6.98, 3.05, 4.45], [3.87, 5.58, 8.87], [3.15, 7.52, 2.41], [6.0, 1.19, 0.09], [8.26, 3.2, 7.75], [3.63, 2.53, 9.96], [3.17, 10.17, 10.49], [1.35, 6.81, 0.13], [4.79, 9.82, 2.18], [10.51, 10.64, 5.94], [4.7, 7.26, 0.13], [8.3, 10.12, 0.67], [7.0, 6.12, 8.73], [10.55, 6.69, 2.4], [5.53, 3.8, 7.0], [4.39, 4.55, 4.43], [5.24, 0.89, 7.81], [1.53, 3.77, 2.05], [6.98, 0.65, 2.65], [7.79, 0.35, 5.58], [0.68, 1.67, 0.3], [5.11, 9.99, 5.05], [4.97, 8.72, 8.1], [1.56, 2.33, 4.49], [1.57, 7.3, 7.97], [8.5, 2.27, 0.52]], "Zn": [[8.69, 7.05, 2.31], [0.83, 0.45, 4.19], [2.95, 5.38, 5.45], [6.95, 6.77, 5.03], [8.14, 1.51, 4.03], [7.84, 4.22, 3.2], [9.73, 9.99, 2.06], [7.98, 6.78, 10.32], [4.3, 0.52, 0.86], [3.48, 0.38, 5.71], [1.05, 2.86, 6.29], [3.69, 8.67, 0.89], [1.24, 5.35, 8.27], [0.26, 3.71, 3.88], [6.63, 1.59, 8.94], [3.11, 6.0, 10.6], [5.26, 7.01, 8.99], [4.02, 10.51, 8.78], [1.25, 10.56, 0.07], [0.15, 2.59, 9.42], [1.14, 7.2, 6.05], [0.51, 7.93, 9.49], [0.88, 10.54, 7.57], [10.18, 6.22, 4.29], [5.21, 0.75, 3.58], [3.22, 8.25, 7.39], [2.18, 3.02, 0.39], [9.0, 9.85, 9.56], [10.19, 2.15, 1.71], [1.32, 7.81, 1.93]]}}, "density": {"method": "The volume that VASP's r²SCAN+rVV10 gave after the learned potential's quench.", "known_error": "It was 4% from the measured density (root mean square) in 45 oxide glasses and dense films.", "g_per_cm3": 5.68}, "thermal_conductivity": {"method": "Calculated by the harmonic theory of Allen and Feldman, in r²SCAN+rVV10 without spin, by our plane-wave PAW DFT code. That relaxed the cell's atoms again at its volume, to 0.003 eV/Å, and found its force constants by perturbation theory, at 500 eV and Γ. They were interpolated to 4×4×4 wavevectors, with the long-ranged forces of the Born charges. A mode's diffusivity sums its couplings to the others by the heat flux, and we gave that sum's delta function a Gaussian's standard deviation of 1 meV, which is four spacings of the lower half of the modes. The modes have Bose–Einstein statistics, and the structure is frozen at every temperature. Anharmonicity, the long free paths of sound waves, any electrons' heat and a film's interfaces are left out.", "known_error": "It usually reads low, and it failed its check on films. For about 55 bulk oxide glasses at room temperature, it gave a median 0.8 of the measured value, and 0.65 to 1.1 for eight in ten. About a quarter of those were measured as diffusivities, which we multiplied by our own heat capacities. For 19 oxide and nitride films the median was 0.8 too, but that range was 0.5 to 1.6, and it predicted the changes between one laboratory's films no better than assuming none. In–Zn and In–Ga–Zn oxides read 0.45 to 0.75, and no oxide of Hf or Zr could be checked. Other temperatures are nearly unchecked, and the cold values can be much lower still, as Si₃N₄'s was at 100 K.", "at_300_k_w_per_m_k": 0.744, "along_x_y_and_z_at_300_k_w_per_m_k": [0.755, 0.747, 0.731], "by_temperature_w_per_m_k": {"100 K": 0.428, "150 K": 0.556, "200 K": 0.644, "250 K": 0.703, "300 K": 0.744, "400 K": 0.793, "500 K": 0.819, "600 K": 0.835}}, "dielectric_response": {"method": "Perturbation theory in r²SCAN+rVV10 by our DFT code, on a shifted 2×2×2 mesh, with the ions' part from the harmonic modes at Γ. One soft mode can dominate that part in a cell.", "known_error": "These weren't themselves checked against measurements. In 356 oxide cells both constants were a median 2% above those of a method in VASP, whose static constant erred by about 25% against measured oxides. That one was 1.6 to 1.8 times too high for five of nine films with much La or Zr, and only 0.4 to 0.6 of the four highest measured constants, those of Nb₂O₅, SrTa₂O₆, LaLuO₃ and a bismuth borate.", "electronic_dielectric_constant": 4.15, "static_dielectric_constant": 12.7, "mean_born_charges_e": {"Al": 2.72, "In": 3.18, "O": -2.05, "Zn": 2.08}}, "run_times": ["r²SCAN+rVV10 relaxation, perturbation theory with a field and Allen–Feldman sums in our DFT code (100 atoms): 602 s on 16 vCPUs (AMD EPYC)."]}